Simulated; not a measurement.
{"formula": "Cs2PaU3O12", "space_group": "R-3m", "property": "band gap", "method": {"name": "HSE06, without phonons or spin–orbit coupling", "program": "dft", "known_error": "We have no test on such magnets, and in our tests on 44 magnetic insulators of 3d metals HSE06 missed the measured gap by 0.7 eV on average."}, "notes": ["The least direct gap is taken within one spin.", "HSE06's band edges were sought on its k-mesh, at points where the ground state's bands lie at or near their edges, and where its own levels pointed to a narrower gap. So a place that symmetry doesn't fix is usually taken from those bands, and is only rough.", "HSE06 with spin–orbit coupling isn't set up here for magnets.", "Coordinates of k are in the reciprocal axes of the conventional cell.", "The remaining notes are on the crystal's structure and ground state.", "Few compounds of Pa have been made, so a missing competing phase is likelier than usual.", "r²SCAN can give a metal moments that are too large, or that the real one lacks, and can choose the wrong order."], "caution": "Some of these results are doubtful; see the notes after them.", "structure": {"cell": {"a": 7.938, "c": 19.436}, "sites": [["Cs", "6c", 0, 0, 0.3764], ["Pa", "3a", 0, 0, 0], ["U", "9d", 0.5, 0, 0.5], ["O", "18h", 0.1268, 0.8732, 0.1866], ["O", "18h", 0.1303, 0.8697, 0.9369]], "relaxed_in": "r²SCAN", "starting_structure": "a calculated one from the Alexandria database"}, "values": {"band_gap_eV": 1.82, "gap_type": "between opposite spins", "valence_top_at": "near k = (0.47, 0, 0.17)", "conduction_bottom_at": "Γ", "least_direct_gap_eV": 1.83, "least_direct_gap_at": "near k = (0.47, 0, 0.17)", "band_gap_with_spin_orbit_eV": null, "sizes_of_the_largest_moments_within_atomic_spheres_μB": {"U": 0.85}}, "ground_state": {"method": "r²SCAN", "program": "dft", "energy_above_hull_meV_per_atom": 10, "band_gap_eV": 0.0, "band_gap_with_spin_orbit_eV": 0.0, "magnetic_order": "ferromagnetic", "kind_of_order_is_decided_in_this_method": false}, "notes_on_the_results": {"notes": ["The valence top is in the majority spin, and the conduction bottom in the other.", "HSE06's state is the lower of two that were found with the d or f orbitals filled differently, by 28 meV per atom.", "Spin–orbit coupling, which is left out, splits the 5f bands of protactinium and uranium, and may change this gap markedly.", "The structure was relaxed as a metal's, since r²SCAN leaves it no gap.", "The remaining notes are on the crystal's structure and ground state.", "The magnetic order is undecided, since the lowest states are too close to rank with confidence.", "The ground state's Fermi level lies less than 0.1 eV above a gap of about 1.9 eV, with 1 electron between them for every 18 atoms, and about 0.1 eV below a gap of about 0.7 eV, with 2 holes between them for every 18 atoms. r²SCAN puts the filled 5f levels of protactinium and uranium too high and the empty ones too low, which can close a gap, and then makes its magnetic order unreliable. Such salts are usually insulators, so the real crystal may well have a gap."]}, "run_times": {"this_property": ["HSE06 single point with band energies (18 atoms, 50 k-points, bands at 3 k-points, spin-polarised): 4.0 min on 16 vCPUs (Intel Xeon).", "HSE06 single point with band energies, 2 runs (18 atoms, 50 k-points, spin-polarised): 3.8 min (bands at 3 k-points) and 8.2 min (bands at 18 k-points) on 32 vCPUs (Intel Xeon).", "PBEsol+U single point, 2 runs (18 atoms, 2×2×2 k-mesh, spin-polarised): 30 to 37 s each on 4 vCPUs (Intel Xeon).", "PBEsol+U search for the lowest filling of the orbitals (18 atoms, 2×2×2 k-mesh, spin-polarised, light settings): 7.6 min on 4 vCPUs (Intel Xeon).", "Together these used 8.0 vCPU-hours."]}}